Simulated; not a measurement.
{"formula": "V4MnRu", "space_group": "P4/mmm", "property": "Mössbauer parameters", "of": {"nucleus": "99Ru"}, "method": {"name": "r²SCAN", "program": "dft", "known_error": "In our tests its isomer shifts missed 11 measured ones by 0.06 mm/s on average, of a range of 1.9."}, "notes": ["The parameters are for atoms at rest. Velocities are for the γ ray of 89.4 keV. The coupling is eQVzz, for the excited level's tabulated quadrupole moment Q of +231 mb (Stone, IAEA, INDC(NDS)-0833, 2021).", "The hyperfine field rests on the calculated magnetic order, leaves out its orbital and dipolar parts, which can be as large, and isn't given as a value. In our tests on two oxides, with parallel spins, it was 0.9 and 2.9 times the measured one.", "The isomer shift is against Ru metal, from the density at the nucleus by a straight line that is fitted to the measured shifts of 11 sites. Four of those are complex ions, which we calculated in salts of our own choice. We haven't compared this nucleus's calculated couplings with measured ones.", "The gradients are those of the magnetic state, whose order, uneven filling of the orbitals or slight distortion can give a site a gradient or an asymmetry that the structure's symmetry forbids.", "The remaining notes are on the crystal's structure and ground state.", "r²SCAN can give a metal moments that are too large, or that the real one lacks, and can choose the wrong order."], "structure": {"cell": {"a": 2.956, "c": 8.99}, "sites": [["V", "2g", 0, 0, 0.3306], ["V", "2h", 0.5, 0.5, 0.1639], ["Mn", "1a", 0, 0, 0], ["Ru", "1d", 0.5, 0.5, 0.5]], "relaxed_in": "r²SCAN", "starting_structure": "a calculated one from the Open Quantum Materials Database"}, "values": {"sites": {"Ru": {"isomer_shift_mm_per_s": 0.14, "quadrupole_coupling_mm_per_s": -0.23, "Vzz_1e21_V_per_m2": -2.96, "asymmetry": 0, "Vzz_axis": "along c", "contact_hyperfine_field_T": null}}}, "ground_state": {"method": "r²SCAN", "program": "dft", "energy_above_hull_meV_per_atom": 27, "magnetic_order": "antiferromagnetic"}, "notes_on_the_results": {"notes": ["At Ru the calculation gives a contact hyperfine field of zero.", "By Löwdin's projections, Ru's d orbitals hold 7.36 electrons, and dxy + dx²−y² − (dxz + dyz)/2 − dz² is +0.03, with z along the axis of Vzz. These counts move charge from anions to cations, so they compare only between sites with like neighbours, and to about 0.03 electron. A positive imbalance makes Vzz more positive, but uneven p orbitals, which aren't counted, often outweigh it."]}, "run_times": {"this_property": ["r²SCAN single point with electric field gradients, 2 runs (12 atoms, spin-polarised): 41 s (576 k-points) and 66 s (1,350 k-points) on 16 vCPUs (AMD EPYC).", "r²SCAN single point (12 atoms, 576 k-points, spin-polarised): 49 s on 16 vCPUs (AMD EPYC).", "Together these used 42 vCPU-minutes."]}}